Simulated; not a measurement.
{"formula": "SnON", "space_group": "C2/m", "property": "Mössbauer parameters", "of": {"nucleus": "119Sn"}, "method": {"name": "r²SCAN+rVV10", "program": "dft", "known_error": "In our tests its isomer shifts missed 27 measured ones by 0.12 mm/s on average, and its splittings were typically a quarter off, and too large for tin(II)."}, "notes": ["The parameters are for atoms at rest. Velocities are for the γ ray of 23.87 keV. The splitting has the sign of eQVzz, for the excited level's tabulated quadrupole moment Q of −132 mb (Stone, IAEA, INDC(NDS)-0833, 2021).", "The isomer shift is against CaSnO₃ or SnO₂, from the density at the nucleus by a straight line that is fitted to the measured shifts of 27 sites. How well it ranks similar crystals hasn't been tested.", "Spin–orbit coupling is left out, which can move the gradients at and beside Sn. In our tests it moved some heavy elements' by next to nothing, and Bi's in Bi₂Se₃ by over half.", "The remaining notes are on the crystal's structure and ground state.", "The gap in r²SCAN+rVV10 is typically 20 to 30% too narrow, by our tests."], "caution": "The crystal's structure or ground state is in some doubt; see the notes after the results.", "structure": {"cell": {"a": 5.148, "b": 4.528, "c": 9.76, "beta": 100.51}, "sites": [["Sn", "4i", 0.3683, 0, 0.1439], ["O", "4i", 0.2516, 0, 0.923], ["N", "4i", 0.0489, 0, 0.5548]], "relaxed_in": "r²SCAN+rVV10", "starting_structure": "a calculated one from the Alexandria database"}, "values": {"sites": {"Sn": {"isomer_shift_mm_per_s": 3.05, "quadrupole_splitting_mm_per_s": 2.5, "Vzz_1e21_V_per_m2": -30.1, "asymmetry": 0.14, "Vzz_axis": "at 26° to its shortest bond (to O)"}}}, "ground_state": {"method": "r²SCAN+rVV10", "program": "dft", "energy_above_hull_meV_per_atom": 148, "magnetic_order": "none"}, "notes_on_the_results": {"notes": ["By Löwdin's projections, Sn's valence shell holds 1.64 s and 1.52 p electrons, of which the p orbital along the axis of Vzz holds 0.70 electrons, and the two across it 0.41 each on average. These counts move charge from anions to cations, so they compare only between sites with like neighbours, and to about 0.03 electron. In our tests such counts followed large changes of a gradient, but not always those of about 10%. In a few test crystals an s electron was worth about +3.6 mm/s of shift, and a p electron −0.4.", "The remaining notes are on the crystal's structure and ground state.", "The crystal's relaxation moved far from the starting structure."]}, "run_times": {"this_property": ["r²SCAN+rVV10 single point with electric field gradients (6 atoms, 384 k-points): 15 s on 4 vCPUs (AMD EPYC).", "r²SCAN+rVV10 single point (6 atoms, 384 k-points): 14 s on 4 vCPUs (AMD EPYC).", "Together these used 1.9 vCPU-minutes."]}}